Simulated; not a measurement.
{"series": "Crystals in P6_3/mcm with 2 C, 6 Ge and 4+6 X in the primitive cell: Hall coefficients", "what_changes": "the element X, and at times its site or the structure's type", "about": "These values are gathered from the members' own records, and the series may have further members that aren't given here. A pair of members is compared in the methods that have both. The methods disagree on it if two put it in opposite orders, each by more than any stated margin, and it's otherwise too close to tell if one is within that margin. Signs are counted likewise. A percentage is null where the mean size is within the margin. Agreement between methods doesn't show that they're right.", "quantities": [{"quantity": "the mean weak-field Hall coefficient at 295 K, for equal mean free paths, in 1e-10 m³/C", "methods_and_checks": ["Plane-wave PAW DFT, on perfect crystals at zero pressure, some of which may really be disordered, or stable only at another pressure or temperature. The main method is r²SCAN. Every method takes the main one's 0 K lattice. The transport is semiclassical, and the scattering isn't calculated: all states are assumed to have equal paths. The mean is a third of the Hall tensor's trace, and is negative for electrons. Our Hall coefficients missed their lab check, which was fixed beforehand for equal paths. In 15 nonmagnetic compounds at room temperature, two of them silicides and none an aluminide, the main method's differed from the measured ones by a median 59%, with one sign wrong, and 5 of 14 elements' signs were wrong too. For equal times the compounds' differed by 57%, with no sign wrong. With the phonons' own scattering they differed by 39%, with no sign wrong, in the 14 that gave a value. Most of the measurements are of films or were read off figures, and three doubtful ones were left out. Other studies of three of our worst misses, which we looked for only afterwards, differ from those used by up to tenfold and lie nearer to ours, so these figures may overstate our errors up to twofold."], "members": [{"member": "Y5Ge3C (P6_3/mcm)", "note": "In HSE06 the program warned of a possible lower state, with a gap or unpaired spins, though true metals can get that warning too. None was searched for. In r²SCAN its ρλ differs 4.9-fold between directions, so a polycrystal's Hall coefficient can lie far from this mean.", "r²SCAN": -7.5, "PBEsol": 0.206, "LAK": -6.06, "HSE06": -2.75, "r²SCAN with spin–orbit coupling": -6.72}, {"member": "Mo5Ge3C (P6_3/mcm)", "note": "In HSE06 the program warned of a possible lower state, with a gap or unpaired spins, though true metals can get that warning too. None was searched for. In r²SCAN its ρλ differs 2.6-fold between directions, so a polycrystal's Hall coefficient can lie far from this mean.", "r²SCAN": -1.75, "PBEsol": -1.4, "LAK": -1.62, "HSE06": -3.71, "r²SCAN with spin–orbit coupling": -1.79}, {"member": "Lu5Ge3C (P6_3/mcm)", "note": "In HSE06 the program warned of a possible lower state, with a gap or unpaired spins, though true metals can get that warning too. None was searched for. In r²SCAN its bands' parts of the mean Hall coefficient for equal paths nearly cancel, so unequal scattering could change even its sign. In r²SCAN its ρλ differs 3.8-fold between directions, so a polycrystal's Hall coefficient can lie far from this mean.", "r²SCAN": 2.06, "PBEsol": 4.54, "LAK": 0.93, "HSE06": 1.99, "r²SCAN with spin–orbit coupling": 1.74}], "agreement": {"margin": 0.05, "all methods": {"on_each_member's_sign": {"agree": 2, "disagree": 1}, "on_each_pair's_order": {"agree": 2, "disagree": 1}}, "PBEsol against r²SCAN": {"on_each_member's_sign": {"agree": 2, "disagree": 1}, "on_each_pair's_order": {"agree": 2, "disagree": 1}, "mean_difference": 3.51, "mean_absolute_difference_as_percent_of_the_mean_size": 93.2, "mean_absolute_difference_in_changes_between_members_as_percent_of_their_mean_size": 76.9}, "LAK against r²SCAN": {"on_each_member's_sign": {"agree": 3, "disagree": 0}, "on_each_pair's_order": {"agree": 3, "disagree": 0}, "mean_difference": 0.147, "mean_absolute_difference_as_percent_of_the_mean_size": 23.9, "mean_absolute_difference_in_changes_between_members_as_percent_of_their_mean_size": 26.9}, "HSE06 against r²SCAN": {"on_each_member's_sign": {"agree": 3, "disagree": 0}, "on_each_pair's_order": {"agree": 2, "disagree": 1}, "mean_difference": 0.907, "mean_absolute_difference_as_percent_of_the_mean_size": 59.9, "mean_absolute_difference_in_changes_between_members_as_percent_of_their_mean_size": 70.2}, "r²SCAN with spin–orbit coupling against r²SCAN": {"on_each_member's_sign": {"agree": 3, "disagree": 0}, "on_each_pair's_order": {"agree": 3, "disagree": 0}, "mean_difference": 0.14, "mean_absolute_difference_as_percent_of_the_mean_size": 10.1, "mean_absolute_difference_in_changes_between_members_as_percent_of_their_mean_size": 11.5}}}, {"quantity": "the mean weak-field Hall coefficient at 295 K, for equal relaxation times, in 1e-10 m³/C", "methods_and_checks": ["Plane-wave PAW DFT, on perfect crystals at zero pressure, some of which may really be disordered, or stable only at another pressure or temperature. The main method is r²SCAN. Every method takes the main one's 0 K lattice. The transport is semiclassical, and the scattering isn't calculated: all states are assumed to have equal times. The mean is a third of the Hall tensor's trace, and is negative for electrons. Our Hall coefficients missed their lab check, which was fixed beforehand for equal paths. In 15 nonmagnetic compounds at room temperature, two of them silicides and none an aluminide, the main method's differed from the measured ones by a median 59%, with one sign wrong, and 5 of 14 elements' signs were wrong too. For equal times the compounds' differed by 57%, with no sign wrong. With the phonons' own scattering they differed by 39%, with no sign wrong, in the 14 that gave a value. Most of the measurements are of films or were read off figures, and three doubtful ones were left out. Other studies of three of our worst misses, which we looked for only afterwards, differ from those used by up to tenfold and lie nearer to ours, so these figures may overstate our errors up to twofold."], "members": [{"member": "Y5Ge3C (P6_3/mcm)", "note": "In HSE06 the program warned of a possible lower state, with a gap or unpaired spins, though true metals can get that warning too. None was searched for. In r²SCAN its ρλ differs 4.9-fold between directions, so a polycrystal's Hall coefficient can lie far from this mean.", "r²SCAN": -14.4, "PBEsol": 4.36, "LAK": -11.9, "HSE06": -11.2, "r²SCAN with spin–orbit coupling": -13.1}, {"member": "Mo5Ge3C (P6_3/mcm)", "note": "In HSE06 the program warned of a possible lower state, with a gap or unpaired spins, though true metals can get that warning too. None was searched for. In r²SCAN its ρλ differs 2.6-fold between directions, so a polycrystal's Hall coefficient can lie far from this mean.", "r²SCAN": -1.23, "PBEsol": -1.54, "LAK": -0.994, "HSE06": -1.4, "r²SCAN with spin–orbit coupling": -1.41}, {"member": "Lu5Ge3C (P6_3/mcm)", "note": "In HSE06 the program warned of a possible lower state, with a gap or unpaired spins, though true metals can get that warning too. None was searched for. In r²SCAN its bands' parts of the mean Hall coefficient for equal paths nearly cancel, so unequal scattering could change even its sign. In r²SCAN its ρλ differs 3.8-fold between directions, so a polycrystal's Hall coefficient can lie far from this mean.", "r²SCAN": 5.62, "PBEsol": 8.28, "LAK": 3.61, "HSE06": -0.942, "r²SCAN with spin–orbit coupling": 4.22}], "agreement": {"margin": 0.05, "all methods": {"on_each_member's_sign": {"agree": 1, "disagree": 2}, "on_each_pair's_order": {"agree": 2, "disagree": 1}}, "PBEsol against r²SCAN": {"on_each_member's_sign": {"agree": 2, "disagree": 1}, "on_each_pair's_order": {"agree": 2, "disagree": 1}, "mean_difference": 7.04, "mean_absolute_difference_as_percent_of_the_mean_size": 102.3, "mean_absolute_difference_in_changes_between_members_as_percent_of_their_mean_size": 95.3}, "LAK against r²SCAN": {"on_each_member's_sign": {"agree": 3, "disagree": 0}, "on_each_pair's_order": {"agree": 3, "disagree": 0}, "mean_difference": 0.242, "mean_absolute_difference_as_percent_of_the_mean_size": 22.3, "mean_absolute_difference_in_changes_between_members_as_percent_of_their_mean_size": 22.5}, "HSE06 against r²SCAN": {"on_each_member's_sign": {"agree": 2, "disagree": 1}, "on_each_pair's_order": {"agree": 3, "disagree": 0}, "mean_difference": -1.18, "mean_absolute_difference_as_percent_of_the_mean_size": 46.7, "mean_absolute_difference_in_changes_between_members_as_percent_of_their_mean_size": 48.8}, "r²SCAN with spin–orbit coupling against r²SCAN": {"on_each_member's_sign": {"agree": 3, "disagree": 0}, "on_each_pair's_order": {"agree": 3, "disagree": 0}, "mean_difference": -0.0933, "mean_absolute_difference_as_percent_of_the_mean_size": 13.6, "mean_absolute_difference_in_changes_between_members_as_percent_of_their_mean_size": 13.5}}}, {"quantity": "the transverse magnetoresistance at 295 K, in 10 T and for a path of 10 nm, in %", "methods_and_checks": ["Plane-wave PAW DFT, on perfect crystals at zero pressure, some of which may really be disordered, or stable only at another pressure or temperature. The main method is r²SCAN. Every method takes the main one's 0 K lattice. The transport is semiclassical, and the scattering isn't calculated: all states are assumed to have equal paths. It's a mean over three axes at right angles, and has no lab check."], "members": [{"member": "Y5Ge3C (P6_3/mcm)", "note": "In HSE06 the program warned of a possible lower state, with a gap or unpaired spins, though true metals can get that warning too. None was searched for.", "r²SCAN": 3.0, "PBEsol": 3.3, "LAK": 2.8, "HSE06": 2.9, "r²SCAN with spin–orbit coupling": 2.9}, {"member": "Mo5Ge3C (P6_3/mcm)", "note": "In HSE06 the program warned of a possible lower state, with a gap or unpaired spins, though true metals can get that warning too. None was searched for.", "r²SCAN": 2.2, "PBEsol": 2.3, "LAK": 2.1, "HSE06": 1.8, "r²SCAN with spin–orbit coupling": 2.1}, {"member": "Lu5Ge3C (P6_3/mcm)", "note": "In HSE06 the program warned of a possible lower state, with a gap or unpaired spins, though true metals can get that warning too. None was searched for.", "r²SCAN": 3.0, "PBEsol": 2.6, "LAK": 3.0, "HSE06": 3.1, "r²SCAN with spin–orbit coupling": 3.0}], "agreement": {"margin": 0.01, "all methods": {"on_each_member's_sign": {"agree": 3, "disagree": 0}, "on_each_pair's_order": {"agree": 2, "disagree": 1}}, "PBEsol against r²SCAN": {"on_each_member's_sign": {"agree": 3, "disagree": 0}, "on_each_pair's_order": {"agree": 2, "disagree": 0, "too_close_to_tell": 1}, "mean_difference": 0.0, "mean_absolute_difference_as_percent_of_the_mean_size": 9.8, "mean_absolute_difference_in_changes_between_members_as_percent_of_their_mean_size": 87.5}, "LAK against r²SCAN": {"on_each_member's_sign": {"agree": 3, "disagree": 0}, "on_each_pair's_order": {"agree": 2, "disagree": 0, "too_close_to_tell": 1}, "mean_difference": -0.1, "mean_absolute_difference_as_percent_of_the_mean_size": 3.7, "mean_absolute_difference_in_changes_between_members_as_percent_of_their_mean_size": 25.0}, "HSE06 against r²SCAN": {"on_each_member's_sign": {"agree": 3, "disagree": 0}, "on_each_pair's_order": {"agree": 2, "disagree": 0, "too_close_to_tell": 1}, "mean_difference": -0.133, "mean_absolute_difference_as_percent_of_the_mean_size": 7.3, "mean_absolute_difference_in_changes_between_members_as_percent_of_their_mean_size": 62.5}, "r²SCAN with spin–orbit coupling against r²SCAN": {"on_each_member's_sign": {"agree": 3, "disagree": 0}, "on_each_pair's_order": {"agree": 2, "disagree": 0, "too_close_to_tell": 1}, "mean_difference": -0.0667, "mean_absolute_difference_as_percent_of_the_mean_size": 2.4, "mean_absolute_difference_in_changes_between_members_as_percent_of_their_mean_size": 12.5}}}]}